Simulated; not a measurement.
{"formula": "WIr2", "space_group": "Cmcm", "property": "orbital make-up of the electronic states", "method": {"name": "r²SCAN, with Löwdin's projections of the states", "program": "our DFT code", "known_error": "In our tests on 61 crystals, our DFT code and VASP agreed within 0.05 eV on a centre and 1 point on a share nine times in ten, but another choice of orbitals often changes a share by 10 to 60% of itself, and typically moves a centre by 0.1 eV, or by 0.3 for an early metal's d and 0.7 for a metal's p."}, "notes": ["Our DFT code projects the states on free atoms' orbitals, made orthogonal by Löwdin's method, and our own script averages over energy, so counts and shares are approximate.", "A shell's centre is the mean energy of the middle 80% of its filled states, over all its element's atoms, and its marks are the means around their 10% and 90% points. Its count includes its share of the bonds, so a formally empty shell has one too.", "Energies are from the Fermi level, and states are counted down to −12 eV, or −17 for W 5d. A shell may have gaps between its marks, so its centre is a mean and needn't be a level. Weight in a distant band can pull a mark far out, and the centre too.", "Densities of states are of both spins, and are converged to about 5%, except beside narrow peaks and in dips. Those at the Fermi level are averaged over about 0.1 eV, so beside a steep edge they take in its tail.", "The rest of the states lies in shells that aren't named, such as most elements' outer s, or in no orbital, as between the atoms. Most metals' empty p shells aren't projected on, so their neighbours' counts and shares take in part of that weight.", "These states are calculated without spin–orbit coupling, which would split Ir 5d and W 5d."], "caution": "The crystal's structure or ground state is in some doubt; see the notes after the results.", "structure": {"cell": {"a": 2.771, "b": 14.372, "c": 4.402}, "sites": [["W", "4c", 0, 0.1116, 0.25], ["Ir", "4c", 0, 0.4439, 0.25], ["Ir", "4c", 0, 0.7757, 0.25]], "relaxed_in": "r²SCAN", "starting_structure": "a calculated one from the Alexandria database"}, "values": {"filled_shells": {"W 5d": {"electrons_per_atom": 4.9, "centre_eV": -3.32, "lower_mark_eV": -6.6, "upper_mark_eV": -0.8}, "Ir 5d": {"electrons_per_atom": 7.8, "centre_eV": -3.72, "lower_mark_eV": -6.5, "upper_mark_eV": -1.0}}, "states_at_the_fermi_level_per_eV_per_atom": 0.59, "mean_states_per_eV_per_atom_in_ranges_from_the_fermi_level": {"−1.5 to 0 eV": 0.87, "−0.3 to 0 eV": 0.64, "0 to 0.3 eV": 0.51, "0 to 1.5 eV": 0.51}, "shares_at_the_fermi_level_percent": {"Ir 5d": 66, "W 5d": 24, "the rest": 9}, "states_at_the_fermi_level_per_eV_per_atom_of_its_element": {"W 5d": 0.43, "Ir 5d": 0.58}}, "ground_state": {"method": "r²SCAN", "program": "our DFT code", "energy_above_hull_meV_per_atom": 23, "magnetic_order": "none"}, "notes_on_the_results": {"notes": ["Within 1.5 eV of the Fermi level the density of states, per eV and atom and averaged over about 0.1 eV, is highest (1.35) at the lower end of that range. Within 1.5 eV of the Fermi level it is lowest (0.47) at +0.55 eV.", "The remaining notes are on the crystal's structure and ground state.", "The crystal lies 23 meV per atom above another structure of this formula, one from Alexandria in space group Pnma."]}, "run_times": {"this_property": ["Our DFT code, r²SCAN single point with density of states (6 atoms, 1,352 k-points, 8,640-point k-mesh for the density of states): 48 s on 16 vCPUs (Intel Xeon)."]}}